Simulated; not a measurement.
{"film": "amorphous SrTiO₃", "guest": "Ga", "method": "Plane-wave PAW DFT in our DFT code, at Γ, in fixed periodic cells with one added atom of the guest. Many starts were proposed by a learned potential, and r²SCAN found every structure here, with a cutoff of 330 eV, coarse grids and a held total spin. Energies are single points at those structures, with a free spin and the program's search for lower electronic states, in r²SCAN, r²SCAN+rVV10 and PBEsol at 570 eV, and in HSE06 and DD-PBE0 at 510 eV. (The cutoffs are smooth, and the program's warnings quote their upper ends, 10% higher.) Another method may prefer another site, spin or path than r²SCAN's. DD-PBE0 is PBE0 with 1/ε∞ of exact exchange, here 0.26. A full shell with a wide gap was tested for a magnetic state only in r²SCAN. There is no spin–orbit coupling, and no thermal or zero-point term. A cell's highest filled and lowest empty Kohn–Sham levels are given where they lie at the guest, shifted for its images, which can put them outside the gap.", "cells": "The film is modelled by 6 periodic cells, with no surface, which were chosen from 8 for a low energy and a wide gap. First the learned potential PET-MAD-S 1.6 quenched them from the melt at a median rate of about 60 K/ps, with springs to keep hot anions from pairing. r²SCAN, in an earlier build of our DFT code, then aged each by keeping whichever of over 100 local disturbances lowered it, and r²SCAN+rVV10 relaxed it to zero stress. This record uses 2 of them.", "check_against_measurements": "We found no measured energy of solution or charge level to check these against. Ten ions' bonds in silica, two silicate glasses and As₂Se₃ were a mean of 3.7% from those in X-ray absorption, and mostly too long, which missed our mark of 3%. The measured ions have compensating charges nearby, which these lack, and six are in a glass of another composition.", "known_errors": "Cells scatter by a median 0.14 eV, and in 10 trials another seed's first search moved the stablest energy by a mean of 0.15 eV (each about 6% of a typical one), and at worst by 0.65 eV. In cells four times as large, 9 energies at charge +1 moved by a mean of 0.02 eV (about 1%), 16 at +2 by 0.10 eV (2%), and 10 at higher charges by 0.25 eV (5%), and at worst by 0.53 eV. About a tenth of charged sites have a potential that is centred away from the guest, and can be further off. VASP's r²SCAN, at the same structures, differed from 21 energies of solution by a mean of 0.04 eV (1.5%). A search twice as hard found a site over 0.1 eV lower for 16 of 81 charges, and ended that much higher for 3. Real films have rarer and deeper sites, and other defects, than a few small cells do, and their density may differ.", "film_alone": {"atoms_in_a_cell": {"O": 63, "Sr": 21, "Ti": 21}, "density_g_per_cm3": 4.22, "r²SCAN_permittivity_at_Γ_as_a_median_of_three_cells": {"static": 15.32, "optical": 3.8}, "gap_at_Γ_eV": {"r²SCAN": 3.57, "r²SCAN+rVV10": 3.56, "PBEsol": 3.17, "HSE06": 4.8, "DD-PBE0": 5.67}}, "definitions": "An energy of solution is that of moving one atom from its own crystal (orthorhombic (α) Ga, relaxed in each semilocal method on a dense mesh), or from the vacuum, to the lowest site found in a cell. Any electrons go to or from the middle of that method's gap. A real contact sets another Fermi level, and each eV higher adds the charge × 1 eV, so a negative energy needn't mean that the metal dissolves. A charge is the whole cell's, and needn't be the guest's oxidation state. Its images are corrected by Kumagai and Oba's scheme. Charges from 0 to +3 were tried. A learned potential relaxed over 100 starts in a cell, in its voids and its bonds, and at each charge r²SCAN relaxed the lowest few and some others. In cell 1 r²SCAN also started from low sites found there for Pt, Mo and Au. In cell 2 r²SCAN also started from low sites found there for Tl, Rh and Y. The guest replaces no atom, so a slow reaction with the film could end lower. A charge has values only if r²SCAN leaves no loose electron, hole or spin in the film in at least half of the cells, though the film's own bonds may take up or give a pair of electrons. A level under 0 or over the gap lies in a band. Two of the film's atoms count as bonded up to 0.33 Å over their covalent radii's sum, unless both are Si, Ge, B or P and they share two or more N, O or C neighbours. A bond is listed as broken or made only if their distance also changes by over 0.5 Å, and a metal's contacts with metals, Si or Ge aren't listed.", "stablest_charge_at_mid-gap": {"r²SCAN": "+3", "r²SCAN+rVV10": "+3", "PBEsol": "+3", "HSE06": "+3", "DD-PBE0": "+3"}, "its_mean_energy_of_solution_eV": {"from_its_crystal": {"r²SCAN+rVV10": -1.64, "PBEsol": -1.28}, "from_the_free_atom": {"r²SCAN": -4.37, "r²SCAN+rVV10": -4.68, "PBEsol": -4.34, "HSE06": -4.51, "DD-PBE0": -4.58}}, "references'_moments_μB": {"the_free_atom": 1.0}, "mean_charge_levels_over_the_valence_edge_eV": {"r²SCAN": {"+3/+1": 2.55}, "r²SCAN+rVV10": {"+3/+1": 2.53}, "PBEsol": {"+3/+1": 2.22}, "HSE06": {"+3/+1": 3.38}, "DD-PBE0": {"+3/+1": 3.83}}, "methods_agree_on": {"the_stablest_charge": true, "the_sign_from_its_crystal": true, "the_sign_from_the_free_atom": true}, "by_charge": {"+1": {"mean_from_its_crystal_eV": {"r²SCAN": 0.01, "r²SCAN+rVV10": -0.15, "PBEsol": -0.02}, "mean_from_the_free_atom_eV": {"r²SCAN": -2.83, "r²SCAN+rVV10": -3.18, "PBEsol": -3.08, "HSE06": -2.57, "DD-PBE0": -2.6}, "r²SCAN_lowest_sites": {"cell 1": {"from_its_crystal_eV": 0.03, "charge_correction_in_that_eV": 0.06, "film's_bonds_changed": {"broken": {"Sr–O": 3}, "made": {"Sr–O": 2, "Ti–O": 1}}, "neighbours_Å": "O 1.92, O 2.01, O 2.45, Sr 3.19", "guest's_Bader_charge_e": 0.72, "cell's_moment_μB": 0, "highest_filled_level": {"over_the_film's_valence_edge_eV": 0.87, "share_on_the_guest": 0.46}, "atoms_within_3.6_Å_of_the_guest_xyz": "O -1.90 -0.25 0.17; O 0.35 -1.43 1.37; O 0.61 -1.50 -1.84; O 2.87 0.26 0.75; Sr 1.81 2.58 0.46; O 0.56 1.72 2.74; Sr -1.39 0.28 2.99; Sr -2.02 -2.03 -1.68; Sr 2.51 -2.25 0.18; Sr 1.06 0.55 -3.22"}, "cell 2": {"from_its_crystal_eV": -0.01, "charge_correction_in_that_eV": 0.08, "film's_bonds_changed": {"made": {"Sr–O": 1}}, "neighbours_Å": "O 1.91, O 2.00, Sr 3.24, Sr 3.30", "guest's_Bader_charge_e": 0.72, "cell's_moment_μB": 0, "highest_filled_level": {"over_the_film's_valence_edge_eV": 1.01, "share_on_the_guest": 0.44}, "atoms_within_3.6_Å_of_the_guest_xyz": "O -0.20 -0.28 1.87; O 1.97 -0.37 -0.11; O 0.44 -2.45 -0.75; Ti 2.18 0.63 -1.70; O -1.80 2.22 1.05; O 1.74 2.31 -1.01; Sr -3.23 0.16 0.15; Ti 2.27 -2.25 -0.59; Ti -1.25 1.35 2.67; O -2.42 -1.10 -1.89; Sr 0.08 -2.77 1.74; Sr -0.29 -1.38 -2.98; O 1.12 0.69 -3.18; O 0.45 2.13 2.74; O -2.41 2.03 -1.70; Ti 1.27 0.16 3.36"}}}, "+3": {"mean_from_its_crystal_eV": {"r²SCAN+rVV10": -1.64, "PBEsol": -1.28}, "mean_from_the_free_atom_eV": {"r²SCAN": -4.37, "r²SCAN+rVV10": -4.68, "PBEsol": -4.34, "HSE06": -4.51, "DD-PBE0": -4.58}, "r²SCAN_lowest_sites": {"cell 1": {"charge_correction_in_that_eV": 0.87, "film's_bonds_changed": {"broken": {"Sr–O": 1}, "made": {"Sr–O": 1}}, "neighbours_Å": "O 1.83, O 1.83, O 1.88, O 1.90", "guest's_Bader_charge_e": 1.85, "cell's_moment_μB": 0, "atoms_within_3.6_Å_of_the_guest_xyz": "O 0.42 1.42 -1.07; O 1.17 -0.83 1.13; O -1.18 0.32 1.43; O -0.59 -1.29 -1.26; Ti 0.13 -0.54 2.76; Sr -1.91 2.31 0.24; Ti -2.10 -0.51 -2.12; Sr 1.05 -0.46 -3.03; O -3.07 0.51 -1.03; Sr 1.56 -2.90 -0.19; Ti 2.12 2.58 -0.68; O 1.70 2.83 1.00"}, "cell 2": {"from_its_crystal_eV": -1.48, "charge_correction_in_that_eV": 0.61, "film's_bonds_changed": {"broken": {"Sr–O": 20, "Ti–O": 3}, "made": {"Sr–O": 24, "Ti–O": 1}}, "neighbours_Å": "O 1.82, O 1.83, O 1.87, O 1.87", "guest's_Bader_charge_e": 1.96, "cell's_moment_μB": 0}}}}, "charges_with_no_value": {"0": "In r²SCAN an electron lies in the film, away from the guest, in most or all of the cells.", "+2": "In r²SCAN an electron lies in the film, away from the guest, in most or all of the cells."}, "run_times": ["the guest's starting places, by geometry alone, 2 runs: 6 to 7 s each on 4 vCPUs (AMD EPYC 9755).", "relaxations with a learned potential, and not DFT, 16 runs (106 atoms): 5 to 36 s each on one shared H100.", "relaxations at each charge, in r²SCAN at the searches' cutoff, in our DFT code, 2 runs (106 atoms): 58 to 62 s each on one H100.", "relaxations at each charge, in r²SCAN at the searches' cutoff, in our DFT code, 5 runs (106 atoms): 42 to 592 s each on 4 vCPUs (AMD EPYC 9755).", "single points in r²SCAN, then r²SCAN+rVV10, then PBEsol, with the search for lower states, in our DFT code, 6 runs (105 to 106 atoms): 117 to 214 s each on 8 vCPUs (AMD EPYC, AMD EPYC 9755).", "single points in HSE06, then DD-PBE0, with the search for lower states, in our DFT code, 2 runs (105 atoms): 17 to 21 s each on one H200.", "relaxations of the film with the guest taken out, in r²SCAN at the searches' cutoff, in our DFT code, 3 runs (105 atoms): 222 to 269 s each on 4 vCPUs (AMD EPYC 9755).", "single points in HSE06, then DD-PBE0, with the search for lower states, in our DFT code, 4 runs (106 atoms): 16 to 24 s each on one H100.", "single points in r²SCAN, with the search for lower states, in our DFT code, 2 runs (105 atoms): 95 to 105 s each on 8 vCPUs (AMD EPYC 9755).", "the free atom in r²SCAN, in our DFT code (1 atoms): 166 s on 8 vCPUs (AMD EPYC).", "the free atom in r²SCAN+rVV10, in our DFT code (1 atoms): 173 s on 8 vCPUs (AMD EPYC).", "the free atom in PBEsol, in our DFT code (1 atoms): 154 s on 8 vCPUs (AMD EPYC).", "the free atom in HSE06, in our DFT code (1 atoms): 164 s on 8 vCPUs (AMD EPYC).", "the free atom in DD-PBE0, in our DFT code (1 atoms): 597 s on 8 vCPUs (Intel Xeon).", "the guest's own crystal, relaxed in r²SCAN, in our DFT code (4 atoms): 36 s on 8 vCPUs (AMD EPYC).", "the guest's own crystal, relaxed in r²SCAN+rVV10, in our DFT code (4 atoms): 31 s on 8 vCPUs (AMD EPYC).", "the guest's own crystal, relaxed in PBEsol, in our DFT code (4 atoms): 22 s on 8 vCPUs (AMD EPYC)."]}